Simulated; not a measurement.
{"formula": "CaP", "space_group": "P-62m", "property": "effective masses", "method": {"name": "r²SCAN without spin–orbit coupling or phonons, as the bare bands' conductivity masses, averaged over each edge's carriers at 300 K", "program": "The DFT code and BoltzTraP2 26.3.1", "known_error": "In our tests against HSE06 with spin–orbit coupling, r²SCAN's mean masses were 8% off for the electrons of 12 semiconductors and 13% off for the holes of nine, which were mostly too light."}, "notes": ["A carrier's mass is the harmonic mean over directions.", "The distance to the next band is the least at one k-point, among the states within 0.1 eV of the edge."], "values": {"electron_mass_mₑ": 0.34, "electron_masses_by_direction_mₑ": {"in the ab plane": 2.7, "along c": 0.12}, "electron_density_of_states_mass_mₑ": 0.86, "effective_density_of_conduction_states_at_300_K_per_cm3": 2e+19, "conduction_bottom_at": "A", "distance_to_the_next_conduction_band_eV": 0.26, "hole_mass_mₑ": 0.54, "hole_masses_by_direction_mₑ": {"in the ab plane": 0.68, "along c": 0.39}, "hole_density_of_states_mass_mₑ": 0.86, "effective_density_of_valence_states_at_300_K_per_cm3": 2e+19, "valence_top_at": "Γ", "distance_to_the_next_valence_band_eV": 0.0}, "structure": {"cell": {"a": 7.636, "c": 5.725}, "sites": [["Ca", "3f", 0.3083, 0, 0], ["Ca", "3g", 0.6428, 0, 0.5], ["P", "2e", 0, 0, 0.3042], ["P", "4h", "1/3", "2/3", 0.2008]], "relaxed_in": "r²SCAN", "starting_structure": "a calculated one from the Materials Project"}, "ground_state": {"method": "r²SCAN", "program": "dft", "energy_above_hull_meV_per_atom": 0, "magnetic_order": "none"}, "notes_on_the_results": {"notes": ["Two bands meet at the valence top.", "The remaining notes are on the crystal's structure and ground state.", "At its size, the gap in r²SCAN is typically 20 to 40% too narrow, by our tests, and can be under half the real one."]}, "run_times": {"this_property": ["r²SCAN single point with band energies (12 atoms, 96 k-points, bands at 28 k-points): 14 s on 4 vCPUs (AMD EPYC).", "r²SCAN single point with band energies, 5 runs (12 atoms, 96 k-points): from 14 s (bands at 164 k-points) to 52 s (bands at 320 k-points) on 16 vCPUs, summing to 2.5 min.", "BoltzTraP2, band interpolation and Boltzmann transport (12 atoms, 5 bands, 631 irreducible k-points): 15 s on 4 vCPUs (Intel Xeon).", "Together these used 42 vCPU-minutes."]}}